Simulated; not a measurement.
{"formula": "Na2PbNpO6", "space_group": "P2_1/c", "property": "Bader charges", "method": {"name": "r²SCAN, with Bader's analysis of the density", "program": "our DFT code", "known_error": "In our tests on over 100 crystals, our DFT code's and VASP's mean charges of an element differed by 0.01 e in the median, and by about 0.3 e at most, in perchlorates, where our DFT code's match a calculation with all the electrons."}, "notes": ["A Bader charge is not an oxidation state: in a salt it's usually smaller, and in an alloy it also counts how the atoms share the space.", "Our own script averages the atoms' charges, and gives any maximum of the density on a bond between two like atoms of a non-metal or metalloid to those atoms.", "The values leave out spin–orbit coupling.", "The remaining notes are on the crystal's structure and ground state.", "A partly filled 5f shell has several states in r²SCAN, and a calculation can end in one that is up to 0.1 eV per atom above the lowest, with another gap and another ranking of the magnetic orders.", "The ground state's moments on neptunium are the spins alone, without the orbital moments that spin–orbit coupling brings. The real moments on neptunium, and their order, may be quite different, or they may vanish.", "r²SCAN puts the filled 5f levels of neptunium too high and the empty ones too low, so the real gap may be much wider than r²SCAN's, as it was by 1.5 to 2 eV in our tests of three dioxides.", "With spin–orbit coupling a gap in r²SCAN is usually too narrow, so it needn't be nearer the real one than the gap without.", "r²SCAN can choose the wrong magnetic order, or give one to a crystal that really has none."], "values": {"mean_charges_e": {"Na": 0.89, "Pb": 2.18, "Np": 2.82, "O": -1.13}, "mean_basin_volumes_Å3": {"Na": 8.4, "Pb": 13.8, "Np": 13.9, "O": 14.8}}, "structure": {"cell": {"a": 5.667, "b": 5.808, "c": 9.89, "beta": 124.86}, "sites": [["Na", "4e", 0.2394, 0.0425, 0.7488], ["Pb", "2a", 0, 0, 0], ["Np", "2d", 0.5, 0, 0.5], ["O", "4e", 0.1546, 0.1947, 0.4498], ["O", "4e", 0.2565, 0.7094, 0.4459], ["O", "4e", 0.3566, 0.0352, 0.2564]], "relaxed_in": "r²SCAN", "starting_structure": "a calculated one from the Alexandria database"}, "ground_state": {"method": "r²SCAN", "program": "our DFT code", "energy_above_hull_meV_per_atom": 26, "magnetic_order": "antiferromagnetic"}, "run_times": {"this_property": ["Our DFT code, r²SCAN single point with Bader charges (20 atoms, 150 k-points, spin-polarised): 91 s on 16 vCPUs (Intel Xeon)."]}}